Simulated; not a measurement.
{"formula": "InAlAs2", "space_group": "P-4m2", "property": "point defect", "of": {"defect": "interstitial Al"}, "method": {"name": "HSE06 supercell at one k-point, with the atoms held where r²SCAN+rVV10 left them after a search in PBEsol, and corrected for its size", "program": "VASP 6.6.1, with our DFT code for the band gap and the permittivities, and pydefect 0.10.1 for the correction", "known_error": "This sort of defect wasn't checked systematically, but donors' levels deeper than 0.1 eV were 0.3 eV from measured ones on average, and anion vacancies' 0.5 eV."}, "notes": ["Charges from +3 to +1 were calculated, in a supercell of 48 atoms whose images lie 11.0 Å apart. There, at one mean-value k-point, away from Γ, VASP relaxed 17 defect structures with PBEsol, and then, with r²SCAN+rVV10, the best at each charge that the defect held. A relaxation stops, often at its first step in the second functional, once it is predicted to gain under 4 meV more in the first or 8 meV in the second, and that gain is counted. One that runs out of steps may have up to 50 meV left. The size correction (after Kumagai and Oba) uses a static permittivity of 12.1 to 12.3 by axis.", "Each charge's spin was chosen at a k-point that splits degenerate levels, and in PBEsol unless another came close there, so a higher one may be the true one. Only its likeliest places were calculated, so a lower one may have been missed. Only the nearest neighbours are listed, so longer bonds may be left out.", "The remaining notes are on the crystal's structure and ground state.", "The gap in r²SCAN+rVV10 is typically 20 to 30% too narrow, by our tests."], "caution": "Some of these results are doubtful; see the notes after them.", "structure": {"cell": {"a": 4.144, "c": 5.875}, "sites": [["In", "1a", 0, 0, 0], ["Al", "1c", 0.5, 0.5, 0.5], ["As", "2g", 0, 0.5, 0.2714]], "relaxed_in": "r²SCAN+rVV10", "starting_structure": "a calculated one, made by putting other elements into a structure from the Materials Project or the Crystallography Open Database and relaxing it with the learned potential PET-OMat"}, "values": {"host_band_gap_eV": 1.53, "stable_charges": [3, 2, 1, 0], "further_charges_may_be_stable": true, "transition_levels": [{"charges": "+3/+2", "above_valence_band_eV": 0.75, "below_conduction_band_eV": 0.78}, {"charges": "+2/+1", "above_valence_band_eV": 0.92, "below_conduction_band_eV": 0.61}, {"charges": "+1/0", "above_valence_band_eV": 1.53, "below_conduction_band_eV": 0.0, "kind": "shallow donor"}]}, "ground_state": {"method": "r²SCAN+rVV10", "program": "our DFT code", "energy_above_hull_meV_per_atom": 12, "magnetic_order": "none"}, "notes_on_the_results": {"notes": ["VASP then ran HSE06 on four of the defect's structures and on the perfect cell, with the atoms held. Those are the states that were stable in r²SCAN or might become so, and the hybrid hasn't tested any other charge. The valence-band top is the perfect cell's highest level, moved by r²SCAN's step from its k-point to the true top, and the gap of 1.5 eV is HSE06's by our DFT code.", "As the Fermi level rises through the gap, the defect's charge goes from +3 to +2, then +1, then 0. (+3/+2) lies 0.75 eV above the valence-band top and 0.78 eV below the conduction-band bottom. (+2/+1) lies 0.92 eV above the valence-band top and 0.61 eV below the conduction-band bottom. (+1/0) is shallow: no supercell had that charge, and a hydrogen-like model with a calculated band mass of 0.11 free-electron masses binds it by under 0.01 eV. No negative state was found to be stable in the gap.", "Counting from the valence-band top, the study from r²SCAN+rVV10's energies, in the same gap, has (+3/+2) at 0.69 eV; (+2/+1) at 0.77 eV; (+1/0) shallow, under 0.01 eV from the conduction-band bottom by a hydrogen-like model.", "At a charge of +3, it has 4 As at 2.47 Å. At a charge of +2, with one unpaired electron, it has 4 As at 2.51 Å and 4 Al at 3.02 Å. At a charge of +1, it has 4 As at 2.42 to 2.57 Å and 1 In at 2.73 Å, and one In atom has moved 2.5 Å away from it.", "No run was made at a charge of 0, so a deeper state there isn't ruled out. No run was made at a negative charge, since the search stops where PBEsol shows no level of the defect's own for more electrons, so such a state isn't ruled out. At charges of +3 and +1, seven of the structures began with this Al exchanged with a nearby In, or in a further void, between cations. Low-lying results were relaxed at neighbouring charges too. The promising ones were relaxed with r²SCAN+rVV10 too, and were to count only where they lay over 0.05 eV below the best other structure. In VASP's runs with r²SCAN+rVV10, those led to a lower structure than the rest of the search did, by 0.36 eV at +1. At +1 the hybrid was run both on the best of those structures and on the best other one, and took the lower by its own energies. At +1 this Al has taken the place of one In, and lies 0.18 Å from that site. So the defect is there really Al on In's site, with an interstitial In 2.73 Å away. At +1 that In has 3 Al at 2.73 Å, 1 In at 2.81 Å and 6 As at 2.89 to 3.01 Å. No barrier between the forms was calculated, so a higher one may persist, with other levels. With a shallow or a trapped carrier, the defect keeps the form that it has at the charge which binds that carrier. Not every stable charge has that form, and a level between two forms holds only in equilibrium, since the atoms have to change places. Once this Al has the site of one In, and that atom lies about 4.6 Å away or more, the two are taken as separate defects, and aren't counted here. Those may together cost less.", "A shallow level's depth isn't the hybrid's own, since the model takes its mass and permittivity from the study in r²SCAN. The charge +2 is stable by only 0.09 eV, which is within this method's error, so it may not be stable at all.", "The remaining notes are on the crystal's structure and ground state.", "Another structure of this formula, one from Alexandria in space group I-42d, lies 12 meV per atom below the crystal."]}, "run_times": {"this_property": ["Our DFT code, r²SCAN single point, 2 runs (4 atoms): 4 s (96 k-points) and 5 s (392 k-points) on 4 vCPUs (AMD EPYC).", "Our DFT code, r²SCAN single point with band energies, 3 runs (4 atoms): from 3 s (96 k-points, bands at 14 k-points) to 5 s (96 k-points, bands at 78 k-points) on 4 vCPUs (AMD EPYC), summing to 12 s.", "Our DFT code, HSE06 single point with band energies (4 atoms, 245 k-points, bands at 4 k-points): 38 s on 16 vCPUs (AMD EPYC).", "Our DFT code, r²SCAN DFPT Γ-point phonons, permittivity and Born charges with their ground state (4 atoms, 216 k-points, 1,000-point k-mesh for the density and further k-points of its own for the field's response): 79 s on 4 vCPUs (Intel Xeon 6975P-C).", "pydefect, finite-size charge corrections, 25 runs: 2 to 4 s each on 4 vCPUs, summing to 79 s.", "Its runs, timed or not, include those on the perfect crystal, and the semilocal search for the defect's structures."]}}